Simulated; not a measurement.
{"formula": "Cr2ZrO8", "space_group": "Pmn2_1", "property": "lattice thermal conductivity", "of": {"temperature_K": 300}, "method": {"name": "the phonons' Boltzmann equation by relaxation times, with three-phonon and isotope scattering, and wave-like tunnelling between branches, on forces from r²SCAN", "program": "The DFT code and phono3py 4.13, with our own scripts for the force constants", "known_error": "In our tests near 300 K, some in PBEsol, crystals that were too anharmonic for this method or had imaginary modes came out at 0.3 to 4 times the measured value."}, "notes": ["The crystal is taken as perfectly ordered, and any mixing of its elements on one kind of site, as in a solid solution, would usually lower the conductivity, and greatly if their masses differ widely.", "An element's sites are numbered in the order in which the structure lists them.", "Wavevectors q are in the reciprocal axes of the conventional cell.", "The remaining notes are on the crystal's structure and ground state.", "In a chromate or an alkali metal's vanadate, the gap in r²SCAN can be too wide, as four were by 15 to 23% in our tests."], "caution": "Some of these results are doubtful; see the notes after them.", "values": {"conductivity_W_per_m_K": null}, "structure": {"cell": {"a": 5.68, "b": 7.622, "c": 8.814}, "sites": [["Cr", "2a", 0, 0.0369, 0], ["Cr", "2a", 0, 0.5852, 0.3233], ["Zr", "2a", 0, 0.2459, 0.6178], ["O", "2a", 0, 0.1021, 0.8203], ["O", "2a", 0, 0.1996, 0.1077], ["O", "2a", 0, 0.4018, 0.4266], ["O", "2a", 0, 0.7477, 0.4317], ["O", "4b", 0.2377, 0.9144, 0.0341], ["O", "4b", 0.2401, 0.5943, 0.2154]], "relaxed_in": "r²SCAN", "starting_structure": "a guess, made by putting other elements into another crystal's structure, and relaxing or resizing it with learned potentials"}, "ground_state": {"method": "r²SCAN", "program": "dft", "energy_above_hull_meV_per_atom": 0, "magnetic_order": "none"}, "notes_on_the_results": {"notes": ["The conductivity isn't settled, since the fitted force constants give imaginary phonons, among them one of 8i cm⁻¹ at q = (1/2, 0, 1/2) (in the Brillouin zone of Pmn2_1), with 75% of its kinetic energy on O (24% on O2 and 14% on O5) and 20% on Cr (12% on Cr1), which may be the fit's error or a real instability.", "With the imaginary modes simply left out, phono3py gives 0.90 W/(m K) at 300 K, as a mean over directions, with principal values from 0.71 to 1.1. That is by relaxation times and tunnelling, and without four-phonon scattering. It may be far off, and counts as no value. In our test in DFT, five real crystals with modes of up to 110i cm⁻¹ came out at 0.3 to 1.9 times their measured conductivities.", "A separate calculation of its harmonic spectrum, by frozen waves, found no imaginary mode at its own wavevectors."]}, "run_times": {"this_property": ["Drawing of randomly displaced supercells: 2 s on 4 vCPUs (AMD EPYC).", "r²SCAN single point, 66 runs: from 10 s (66 atoms, 4 k-points) to 56 s (110 atoms, 6 k-points) on 16 vCPUs, summing to 25 min.", "r²SCAN single point, 8 runs: from 37 s (66 atoms, 3 k-points) to 61 s (110 atoms, 1 k-point) on 4 vCPUs (Intel Xeon), summing to 5.7 min.", "r²SCAN DFPT permittivity and Born charges with their ground state (22 atoms, 54 k-points, further k-points of its own for the field's response): 27 s on 16 vCPUs (Intel Xeon).", "phono3py, harmonic phonons, after a fit of force constants to given forces (22 atoms, 315 q-points): 2.2 min on 16 vCPUs (AMD EPYC).", "phono3py, phonon Boltzmann transport by relaxation times with three-phonon scattering, after a fit of force constants to given forces (22 atoms, 315 q-points): 5.2 min on 16 vCPUs (AMD EPYC).", "Together these used 9.0 vCPU-hours."]}}